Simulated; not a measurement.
{"formula": "KSn2MoF8", "space_group": "P-1", "property": "band gap", "method": {"name": "HSE06, without phonons or spin–orbit coupling", "program": "dft", "known_error": "In our one test on a magnet of a 4d or 5d metal HSE06's gap was about 2 eV wider than the measured one, and in 44 magnetic insulators of 3d metals it missed by 0.7 eV on average."}, "notes": ["The least direct gap is taken within one spin.", "Excitations within a partly filled d shell can absorb light far below this gap.", "Spin–orbit coupling, which is left out, may change this gap.", "An atomic sphere holds only a third to three quarters of a 4d or 5d ion's spin.", "Coordinates of k are in the reciprocal axes of the conventional cell.", "The remaining notes are on the crystal's structure and ground state.", "The gap in r²SCAN+U may be too narrow, but a U on Mo or W can also open a gap in a crystal that is really a metal.", "r²SCAN+U can choose the wrong magnetic order, or give one to a crystal that really has none."], "caution": "The crystal's structure or ground state is in some doubt; see the notes after the results.", "structure": {"cell": {"a": 4.985, "b": 5.5, "c": 7.27, "alpha": 93.82, "beta": 86.62, "gamma": 86.28}, "sites": [["K", "1a", 0, 0, 0], ["Sn", "2i", 0.5, 0.5283, 0.736], ["Mo", "1b", 0, 0, 0.5], ["F", "2i", 0.1533, 0.7521, 0.2821], ["F", "2i", 0.311, 0.9356, 0.6684], ["F", "2i", 0.159, 0.2781, 0.3583], ["F", "2i", 0.4039, 0.2934, 0.0209]], "relaxed_in": "r²SCAN+U (U = 2.7 eV on Mo)", "starting_structure": "a calculated one from the Alexandria database"}, "values": {"band_gap_eV": 3.4, "gap_type": "between opposite spins", "valence_top_at": "zone-boundary point k = (0.5, 0, 0)", "conduction_bottom_at": "Γ", "least_direct_gap_eV": 3.66, "least_direct_gap_at": "Γ", "band_gap_with_spin_orbit_eV": null, "sizes_of_the_largest_moments_within_atomic_spheres_μB": {"Mo": 1.75}}, "ground_state": {"method": "r²SCAN+U", "program": "dft", "energy_above_hull_meV_per_atom": 30, "band_gap_eV": 3.26, "band_gap_with_spin_orbit_eV": 3.23, "magnetic_order": "ferromagnetic", "kind_of_order_is_decided_in_this_method": false}, "notes_on_the_results": {"notes": ["The valence top is in the majority spin, and the conduction bottom in the other.", "HSE06 with spin–orbit coupling isn't set up here for magnets. The change that the coupling makes in r²SCAN+U would leave a gap of 3.38 eV, but what it does to this partly filled shell there needn't hold in HSE06.", "The remaining notes are on the crystal's structure and ground state.", "The crystal's relaxation moved far from the starting structure.", "The magnetic order is undecided, since the lowest states are too close to rank with confidence.", "The gap depends on the order: in r²SCAN+U and on the same k-points, another state, with opposed spins and no net moment, has a gap that is 0.10 eV wider."]}, "run_times": {"this_property": ["HSE06 single point with band energies (12 atoms, 30 k-points, bands at 7 k-points, spin-polarised): 22 s on 16 vCPUs (Intel Xeon).", "PBEsol+U single point (12 atoms, 12 k-points, spin-polarised): 5 s on 4 vCPUs (Intel Xeon).", "HSE06 single point (12 atoms, 30 k-points, spin-polarised): 17 s on 16 vCPUs (Intel Xeon).", "Together these used 11 vCPU-minutes."]}}